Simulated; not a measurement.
{"formula": "CaCO3·H2O", "space_group": "P3_1", "property": "electric field gradients and quadrupole couplings", "method": {"name": "r²SCAN+rVV10", "program": "dft", "known_error": "In our tests on 74 crystals, 83 quadrupole couplings of various elements lay typically 10% from the measured ones, and within 25% four times in five, though small ones can be far off."}, "notes": ["The gradients are for atoms at rest. Vzz is the tensor's principal value of largest size. A coupling is the size of eQVzz/h, for the isotope's tabulated quadrupole moment Q (Stone, IAEA, INDC(NDS)-0833, 2021). A site's number counts its element's sites in the structure's order.", "Our tests had no ²H. Where water or a CH₃, NH₃ or NH₄ group turns, a measured coupling is an average, and can be far smaller.", "The remaining notes are on the crystal's structure and ground state.", "The gap in r²SCAN+rVV10 is typically 20 to 30% too narrow, by our tests."], "caution": "Some of these results are doubtful; see the notes after them.", "structure": {"cell": {"a": 10.423, "c": 7.481}, "sites": [["Ca", "3a", 0.0906, 0.1838, 0], ["Ca", "3a", 0.1493, 0.573, 0.3459], ["Ca", "3a", 0.4824, 0.2496, 0.3589], ["H", "3a", 0.1248, 0.3394, 0.5941], ["H", "3a", 0.1135, 0.7823, 0.1022], ["H", "3a", 0.3312, 0.1131, 0.9178], ["H", "3a", 0.3307, 0.2112, 0.7607], ["H", "3a", 0.4412, -0.0025, 0.5904], ["H", "3a", 0.464, 0.4568, 0.0993], ["C", "3a", 0.1793, 0.0804, 0.2984], ["C", "3a", 0.2292, 0.7406, 0.7184], ["C", "3a", 0.5684, 0.4136, 0.733], ["O", "3a", 0.0042, 0.0643, 0.5478], ["O", "3a", 0.1183, 0.4188, 0.0838], ["O", "3a", 0.1163, 0.6868, 0.6127], ["O", "3a", 0.1957, 0.7939, 0.1783], ["O", "3a", 0.238, 0.0274, 0.4064], ["O", "3a", 0.2477, 0.2216, 0.268], ["O", "3a", 0.2643, 0.1299, 0.8417], ["O", "3a", 0.2672, 0.6574, 0.7997], ["O", "3a", 0.4457, 0.0868, 0.0962], ["O", "3a", 0.4547, 0.36, 0.627], ["O", "3a", 0.5265, 0.0687, 0.5188], ["O", "3a", 0.6036, 0.3287, 0.815]], "relaxed_in": "r²SCAN+rVV10", "starting_structure": "a measured one from the Crystallography Open Database"}, "values": {"sites": {"Ca1": {"Vzz_1e21_V_per_m2": -1.4, "asymmetry": 0.43, "isotope": "43Ca", "quadrupole_coupling_size_MHz": 1.38, "highest_NQR_line_MHz": 0.29}, "Ca2": {"Vzz_1e21_V_per_m2": -1.45, "asymmetry": 0.56, "isotope": "43Ca", "quadrupole_coupling_size_MHz": 1.43, "highest_NQR_line_MHz": 0.295}, "Ca3": {"Vzz_1e21_V_per_m2": -1.45, "asymmetry": 0.33, "isotope": "43Ca", "quadrupole_coupling_size_MHz": 1.43, "highest_NQR_line_MHz": 0.304}, "H1": {"Vzz_1e21_V_per_m2": 3.3, "asymmetry": 0.12, "isotope": "2H", "quadrupole_coupling_size_MHz": 0.228, "highest_NQR_line_MHz": 0.178}, "H2": {"Vzz_1e21_V_per_m2": 3.34, "asymmetry": 0.12, "isotope": "2H", "quadrupole_coupling_size_MHz": 0.231, "highest_NQR_line_MHz": 0.18}, "H3": {"Vzz_1e21_V_per_m2": 3.48, "asymmetry": 0.11, "isotope": "2H", "quadrupole_coupling_size_MHz": 0.24, "highest_NQR_line_MHz": 0.187}, "H4": {"Vzz_1e21_V_per_m2": 3.11, "asymmetry": 0.13, "isotope": "2H", "quadrupole_coupling_size_MHz": 0.215, "highest_NQR_line_MHz": 0.168}, "H5": {"Vzz_1e21_V_per_m2": 3.31, "asymmetry": 0.12, "isotope": "2H", "quadrupole_coupling_size_MHz": 0.229, "highest_NQR_line_MHz": 0.178}, "H6": {"Vzz_1e21_V_per_m2": 3.34, "asymmetry": 0.12, "isotope": "2H", "quadrupole_coupling_size_MHz": 0.231, "highest_NQR_line_MHz": 0.18}, "C1": {"Vzz_1e21_V_per_m2": 3.21, "asymmetry": 0.1}, "C2": {"Vzz_1e21_V_per_m2": 3.22, "asymmetry": 0.09}, "C3": {"Vzz_1e21_V_per_m2": 3.2, "asymmetry": 0.12}, "O1": {"Vzz_1e21_V_per_m2": 11.4, "asymmetry": 0.98, "isotope": "17O", "quadrupole_coupling_size_MHz": 7.03, "highest_NQR_line_MHz": 1.87}, "O2": {"Vzz_1e21_V_per_m2": 11.4, "asymmetry": 0.9, "Vzz_axis": "towards a neighbouring C", "isotope": "17O", "quadrupole_coupling_size_MHz": 7.07, "highest_NQR_line_MHz": 1.9}, "O3": {"Vzz_1e21_V_per_m2": 11.4, "asymmetry": 0.89, "Vzz_axis": "towards a neighbouring C", "isotope": "17O", "quadrupole_coupling_size_MHz": 7.08, "highest_NQR_line_MHz": 1.91}, "O4": {"Vzz_1e21_V_per_m2": -13.1, "asymmetry": 0.8, "Vzz_axis": "at 89° to the line to its nearest atom, an H", "isotope": "17O", "quadrupole_coupling_size_MHz": 8.11, "highest_NQR_line_MHz": 2.21}, "O5": {"Vzz_1e21_V_per_m2": 11.5, "asymmetry": 0.85, "Vzz_axis": "towards a neighbouring C", "isotope": "17O", "quadrupole_coupling_size_MHz": 7.11, "highest_NQR_line_MHz": 1.93}, "O6": {"Vzz_1e21_V_per_m2": 11.4, "asymmetry": 0.91, "Vzz_axis": "towards a neighbouring C", "isotope": "17O", "quadrupole_coupling_size_MHz": 7.06, "highest_NQR_line_MHz": 1.89}, "O7": {"Vzz_1e21_V_per_m2": -13.0, "asymmetry": 0.81, "Vzz_axis": "at 90° to the line to its nearest atom, an H", "isotope": "17O", "quadrupole_coupling_size_MHz": 8.06, "highest_NQR_line_MHz": 2.2}, "O8": {"Vzz_1e21_V_per_m2": 11.4, "asymmetry": 0.97, "isotope": "17O", "quadrupole_coupling_size_MHz": 7.03, "highest_NQR_line_MHz": 1.87}, "O9": {"Vzz_1e21_V_per_m2": 11.2, "asymmetry": 0.95, "Vzz_axis": "towards a neighbouring C", "isotope": "17O", "quadrupole_coupling_size_MHz": 6.96, "highest_NQR_line_MHz": 1.86}, "O10": {"Vzz_1e21_V_per_m2": 11.6, "asymmetry": 0.83, "Vzz_axis": "towards a neighbouring C", "isotope": "17O", "quadrupole_coupling_size_MHz": 7.18, "highest_NQR_line_MHz": 1.95}, "O11": {"Vzz_1e21_V_per_m2": -13.1, "asymmetry": 0.8, "Vzz_axis": "at 89° to the line to its nearest atom, an H", "isotope": "17O", "quadrupole_coupling_size_MHz": 8.1, "highest_NQR_line_MHz": 2.21}, "O12": {"Vzz_1e21_V_per_m2": 11.4, "asymmetry": 0.96, "Vzz_axis": "towards a neighbouring C", "isotope": "17O", "quadrupole_coupling_size_MHz": 7.04, "highest_NQR_line_MHz": 1.87}}}, "ground_state": {"method": "r²SCAN+rVV10", "program": "dft", "energy_above_hull_meV_per_atom": 5, "magnetic_order": "none"}, "notes_on_the_results": {"notes": ["By Löwdin's projections, O11's p orbital along the axis of Vzz holds 1.90 electrons, and the two across it 1.57 each on average; O4's p orbital along the axis of Vzz holds 1.90 electrons, and the two across it 1.57 each on average; O7's p orbital along the axis of Vzz holds 1.90 electrons, and the two across it 1.57 each on average. These counts move charge from anions to cations, so they compare only between sites with like neighbours, and to about 0.03 electron. In our tests such counts followed large changes of a gradient, but not always those of about 10%.", "Where the asymmetry is near 1, Vzz's sign and axis say little."]}, "run_times": {"this_property": ["r²SCAN+rVV10 single point with electric field gradients (72 atoms, 48 k-points): 34 s on 16 vCPUs (AMD EPYC).", "r²SCAN+rVV10 single point (72 atoms, 48 k-points): 47 s on 16 vCPUs (AMD EPYC).", "Together these used 22 vCPU-minutes."]}}